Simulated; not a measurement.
{"series": "Y through openings in monolayer 1T-PtSe₂", "what_changes": "the opening", "about": "These values are gathered from the members' own records, and the series may have further members that aren't given here. A pair of members is compared in the methods that have both. The methods disagree on it if two put it in opposite orders, each by more than any stated margin, and it's otherwise too close to tell if one is within that margin. Signs are counted likewise. A percentage is null where the mean size is within the margin. Agreement between methods doesn't show that they're right.", "quantities": [{"quantity": "the barrier for one neutral atom to pass through, from where it lands on the upper face (0 where it falls into the opening; a low one can hide a deep trap, as it leaves out the energy to get away), in eV", "methods_and_checks": ["Plane-wave PAW DFT in our DFT code, on a neutral, free-standing sheet. r²SCAN+rVV10 (in TaS₂ and NbS₂, rev-vdW-DF2) relaxed the minima and paths, which the learned potential PET-MAD-S 1.6 proposed, and the other functionals are single points at its structures. The barriers are unchecked, as we found no measured one for a metal's passage through a known opening. Against related measurements, mostly on supported sheets or bulk crystals, r²SCAN+rVV10 missed two of our marks. Taking a top under the free atom's energy plus 0.3 eV as passable, it gave 4 of 5 reported outcomes (3 of them inferred with DFT's help), but not the only one that was blocked, Au at bilayer silica. For K on graphene it gave a binding 46% (0.46 eV) stronger, and a height just over 7% lower, than those on graphite, against marks of 25% and 7%. It met our marks on 6 bond lengths in graphene's holes (1.2% off on average; 4 are EXAFS fits of N-doped carbon powders) and on adatoms' sites and magnetism (5 of 6 right, but not Co's site). The search can miss a lower path or minimum. A second one, with other random starts and twice the effort, moved 5 of 58 random cases' barriers by over 0.1 eV: one down by 0.4 eV (53%), and four up by 8 to 14%. Another learned potential led DFT to a barrier over 0.1 eV lower in 2 of 27 (by 4 to 5%), and to such a deeper minimum in 1 of 28 (by 7% of its binding). Cells about twice as large moved 10 barriers by 0.05 eV on average (1.5% of their mean, but 45% of the smallest), and their binding energies by up to 7%, though the cases that depend most on the k-mesh weren't among them. In 4 cases VASP, on the same structures, differed by up to 0.02 eV in the barrier (at most 8%) and up to 0.13 eV in the binding energy (29% of that one)."], "members": [{"member": "no defect", "note": "A trap lies on the path, out of which the atom has to climb about 2.1 eV in r²SCAN+rVV10, more than the barrier from above. The finer k-mesh moved r²SCAN+rVV10's barrier from 0.68 to 0.85 eV, so it probably depends on the cell's size too.", "r²SCAN+rVV10": 0.85, "HSE06+rVV10": 1.06, "rev-vdW-DF2": 0.54, "RPBE": 0.37}, {"member": "one Pt vacancy", "note": "A negative barrier means that those single points put the top's structure under the landing's, so that they show no barrier at that structure. In r²SCAN+rVV10 the opening holds the atom 6.2 eV more tightly than the perfect sheet does, so getting away costs more than passing. The finer k-mesh moved r²SCAN+rVV10's binding energy from 10.36 to 10.73 eV, so it probably depends on the cell's size too. On that mesh the guest leaves a band partly filled, which at this coverage costs an energy that a lone atom wouldn't pay. The finer k-mesh moved r²SCAN+rVV10's barrier from 0.04 to -0.06 eV, so it probably depends on the cell's size too.", "r²SCAN+rVV10": -0.06, "HSE06+rVV10": -0.04, "rev-vdW-DF2": -0.08, "RPBE": -0.04}, {"member": "one Se vacancy in the upper face", "note": "On the way from below the atom meets a trap, out of which it has to climb about 1.6 eV in r²SCAN+rVV10, more than the barrier from that side. In r²SCAN+rVV10 the opening holds the atom 2.2 eV more tightly than the perfect sheet does, so getting away costs more than passing.", "r²SCAN+rVV10": 1.72, "HSE06+rVV10": 1.66, "rev-vdW-DF2": 1.65, "RPBE": 1.46}, {"member": "two Se vacancies, one in each face and as close as they can be", "note": "A trap lies on the path, out of which the atom has to climb about 1.1 eV in r²SCAN+rVV10, more than the barrier from above. In r²SCAN+rVV10 the opening holds the atom 2.8 eV more tightly than the perfect sheet does, so getting away costs more than passing.", "r²SCAN+rVV10": 0.49, "HSE06+rVV10": 0.47, "rev-vdW-DF2": 0.58, "RPBE": 0.68}], "agreement": {"margin": 0.1, "all methods": {"on_each_member's_sign": {"agree": 3, "disagree": 0, "too_close_to_tell": 1}, "on_each_pair's_order": {"agree": 5, "disagree": 1}}, "HSE06+rVV10 against r²SCAN+rVV10": {"on_each_member's_sign": {"agree": 3, "disagree": 0, "too_close_to_tell": 1}, "on_each_pair's_order": {"agree": 6, "disagree": 0}, "mean_difference": 0.0375, "mean_absolute_difference_as_percent_of_the_mean_size": 9.9, "mean_absolute_difference_in_changes_between_members_as_percent_of_their_mean_size": 14.9}, "rev-vdW-DF2 against r²SCAN+rVV10": {"on_each_member's_sign": {"agree": 3, "disagree": 0, "too_close_to_tell": 1}, "on_each_pair's_order": {"agree": 5, "disagree": 0, "too_close_to_tell": 1}, "mean_difference": -0.0775, "mean_absolute_difference_as_percent_of_the_mean_size": 15.7, "mean_absolute_difference_in_changes_between_members_as_percent_of_their_mean_size": 21.9}, "RPBE against r²SCAN+rVV10": {"on_each_member's_sign": {"agree": 3, "disagree": 0, "too_close_to_tell": 1}, "on_each_pair's_order": {"agree": 5, "disagree": 1}, "mean_difference": -0.132, "mean_absolute_difference_as_percent_of_the_mean_size": 30.4, "mean_absolute_difference_in_changes_between_members_as_percent_of_their_mean_size": 40.2}}}, {"quantity": "the atom's binding energy in the deepest minimum that was found at the opening with the sheet's atoms in their places, from the free atom (positive where it binds), in eV", "methods_and_checks": ["Plane-wave PAW DFT in our DFT code, on a neutral, free-standing sheet. r²SCAN+rVV10 (in TaS₂ and NbS₂, rev-vdW-DF2) relaxed the minima and paths, which the learned potential PET-MAD-S 1.6 proposed, and the other functionals are single points at its structures. The barriers are unchecked, as we found no measured one for a metal's passage through a known opening. Against related measurements, mostly on supported sheets or bulk crystals, r²SCAN+rVV10 missed two of our marks. Taking a top under the free atom's energy plus 0.3 eV as passable, it gave 4 of 5 reported outcomes (3 of them inferred with DFT's help), but not the only one that was blocked, Au at bilayer silica. For K on graphene it gave a binding 46% (0.46 eV) stronger, and a height just over 7% lower, than those on graphite, against marks of 25% and 7%. It met our marks on 6 bond lengths in graphene's holes (1.2% off on average; 4 are EXAFS fits of N-doped carbon powders) and on adatoms' sites and magnetism (5 of 6 right, but not Co's site). The search can miss a lower path or minimum. A second one, with other random starts and twice the effort, moved 5 of 58 random cases' barriers by over 0.1 eV: one down by 0.4 eV (53%), and four up by 8 to 14%. Another learned potential led DFT to a barrier over 0.1 eV lower in 2 of 27 (by 4 to 5%), and to such a deeper minimum in 1 of 28 (by 7% of its binding). Cells about twice as large moved 10 barriers by 0.05 eV on average (1.5% of their mean, but 45% of the smallest), and their binding energies by up to 7%, though the cases that depend most on the k-mesh weren't among them. In 4 cases VASP, on the same structures, differed by up to 0.02 eV in the barrier (at most 8%) and up to 0.13 eV in the binding energy (29% of that one)."], "members": [{"member": "no defect", "note": "In its deepest minimum the guest has taken the site of one Pt, which it has pushed 1.8 Å away. That minimum still counts, as that atom keeps at least half of its bonds. The finer k-mesh moved r²SCAN+rVV10's barrier from 0.68 to 0.85 eV, so it probably depends on the cell's size too.", "r²SCAN+rVV10": 6.07, "HSE06+rVV10": 6.05, "rev-vdW-DF2": 5.83, "RPBE": 5.26}, {"member": "one Pt vacancy", "note": "The finer k-mesh moved r²SCAN+rVV10's binding energy from 10.36 to 10.73 eV, so it probably depends on the cell's size too. On that mesh the guest leaves a band partly filled, which at this coverage costs an energy that a lone atom wouldn't pay. The finer k-mesh moved r²SCAN+rVV10's barrier from 0.04 to -0.06 eV, so it probably depends on the cell's size too.", "r²SCAN+rVV10": 10.73, "HSE06+rVV10": 10.88, "rev-vdW-DF2": 9.83, "RPBE": 9.11}, {"member": "one Se vacancy in the upper face", "note": "In r²SCAN+rVV10 a minimum with an atom of the sheet out of its place lies 0.14 eV deeper.", "r²SCAN+rVV10": 6.75, "HSE06+rVV10": 6.88, "rev-vdW-DF2": 6.3, "RPBE": 5.41}, {"member": "two Se vacancies, one in each face and as close as they can be", "note": "In r²SCAN+rVV10 a minimum with an atom of the sheet out of its place lies 0.62 eV deeper.", "r²SCAN+rVV10": 7.34, "HSE06+rVV10": 7.49, "rev-vdW-DF2": 6.86, "RPBE": 6.05}], "agreement": {"margin": 0.1, "all methods": {"on_each_member's_sign": {"agree": 4, "disagree": 0}, "on_each_pair's_order": {"agree": 6, "disagree": 0}}, "HSE06+rVV10 against r²SCAN+rVV10": {"on_each_member's_sign": {"agree": 4, "disagree": 0}, "on_each_pair's_order": {"agree": 6, "disagree": 0}, "mean_difference": 0.103, "mean_absolute_difference_as_percent_of_the_mean_size": 1.5, "mean_absolute_difference_in_changes_between_members_as_percent_of_their_mean_size": 3.6}, "rev-vdW-DF2 against r²SCAN+rVV10": {"on_each_member's_sign": {"agree": 4, "disagree": 0}, "on_each_pair's_order": {"agree": 6, "disagree": 0}, "mean_difference": -0.518, "mean_absolute_difference_as_percent_of_the_mean_size": 6.7, "mean_absolute_difference_in_changes_between_members_as_percent_of_their_mean_size": 13.8}, "RPBE against r²SCAN+rVV10": {"on_each_member's_sign": {"agree": 4, "disagree": 0}, "on_each_pair's_order": {"agree": 6, "disagree": 0}, "mean_difference": -1.27, "mean_absolute_difference_as_percent_of_the_mean_size": 16.4, "mean_absolute_difference_in_changes_between_members_as_percent_of_their_mean_size": 17.0}}}]}